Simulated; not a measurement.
{"formula": "CaAg2CoF6", "space_group": "P2_1/c", "property": "Bader charges", "method": {"name": "r²SCAN+U (U = 2.3 eV on Co), with Bader's analysis of the density", "program": "our DFT code", "known_error": "In our tests on over 100 crystals, our DFT code's and VASP's mean charges of an element differed by 0.01 e in the median, and by about 0.3 e at most, in perchlorates, where our DFT code's match a calculation with all the electrons."}, "notes": ["A Bader charge is not an oxidation state: in a salt it's usually smaller, and in an alloy it also counts how the atoms share the space.", "Our own script averages the atoms' charges, and gives any maximum of the density on a bond between two like atoms of a non-metal or metalloid to those atoms.", "The remaining notes are on the crystal's structure and ground state.", "In our tests on five chlorides and bromides, the gap in r²SCAN with a U was up to 1.5 eV too narrow. We have tested no fluoride, whose gap may be several eV too narrow.", "r²SCAN+U can choose the wrong magnetic order, or give one to a crystal that really has none."], "caution": "The crystal's structure or ground state is in some doubt; see the notes after the results.", "structure": {"cell": {"a": 5.751, "b": 5.867, "c": 9.953, "beta": 124.86}, "sites": [["Ag", "4e", 0.2677, 0.0496, 0.751], ["Ca", "2a", 0, 0, 0], ["Co", "2d", 0.5, 0, 0.5], ["F", "4e", 0.1528, 0.0417, 0.263], ["F", "4e", 0.2765, 0.6956, 0.0585], ["F", "4e", 0.3673, 0.2187, 0.0594]], "relaxed_in": "r²SCAN+U (U = 2.3 eV on Co)", "starting_structure": "a calculated one from the Alexandria database"}, "values": {"mean_charges_e": {"Ag": 0.78, "Ca": 1.67, "Co": 1.55, "F": -0.8}, "mean_basin_volumes_Å3": {"Ag": 19.0, "Ca": 11.3, "Co": 9.0, "F": 13.3}}, "ground_state": {"method": "r²SCAN+U", "program": "our DFT code", "energy_above_hull_meV_per_atom": 36, "magnetic_order": "ferromagnetic", "kind_of_order_is_decided_in_this_method": false}, "notes_on_the_results": {"notes": ["The remaining notes are on the crystal's structure and ground state.", "The magnetic order is undecided, since the lowest states are too close to rank with confidence."]}, "run_times": {"this_property": ["Our DFT code, r²SCAN+U single point with Bader charges (20 atoms, 150 k-points, spin-polarised): 50 s on 16 vCPUs (AMD EPYC)."]}}